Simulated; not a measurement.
{"formula": "AgRuO3", "space_group": "R-3c", "property": "refractive index and optical absorption", "method": {"name": "r²SCAN by independent particles, moved to HSE06's gap, without excitons, local fields, phonons or spin–orbit coupling", "program": "dft", "known_error": "We have no test on magnets, and in our tests on 54 other crystals with direct gaps over 1.2 eV, it missed the refractive index measured below the gap by 3% on average."}, "notes": ["The onsets share the error of HSE06's gap. In our one test on a magnet of a 4d or 5d metal HSE06's gap was about 2 eV wider than the measured one, and in 44 magnetic insulators of 3d metals it missed by 0.7 eV on average.", "The remaining notes are on the crystal's structure and ground state.", "r²SCAN can choose the wrong magnetic order, or give one to a crystal that really has none."], "caution": "Some of these results are doubtful; see the notes after them.", "values": {"refractive_index_at_long_wavelengths": 3.18, "electronic_permittivity": 10.1, "refractive_index_at_589_nm": 3.91, "refractive_index_at_589_nm_by_polarisation": {"across c": 3.93, "along c": 3.87}, "birefringence_at_long_wavelengths": 0.305, "birefringence_at_589_nm": 0.064, "abbe_number": null, "onset_of_direct_absorption_at_1_per_μm_eV": 1.68, "onset_above_band_gap_eV": 0.02, "onset_of_direct_absorption_at_10_per_μm_eV": 1.73, "direct_absorption_at_589_nm_per_μm": 32, "efficiency_of_an_ideal_solar_cell_0.5_μm_thick_by_direct_absorption_percent": 29.0}, "structure": {"cell": {"a": 5.23, "c": 32.234}, "sites": [["Ag", "12c", 0, 0, 0.0694], ["Ru", "12c", 0, 0, 0.1687], ["O", "36f", 0.006, 0.3833, 0.0331]], "relaxed_in": "r²SCAN", "starting_structure": "a calculated one from the Open Quantum Materials Database"}, "ground_state": {"method": "r²SCAN", "program": "dft", "energy_above_hull_meV_per_atom": 0, "magnetic_order": "antiferromagnetic"}, "notes_on_the_results": {"notes": ["Every transition is moved up by 1.06 eV, which makes the least direct gap 1.67 eV, as in HSE06. That is also its band gap.", "The transition across r²SCAN's least direct gap, at Γ, is weak: its Kane energy 2|p|²/m is 0.01 eV, as a mean over polarisations (0.02 across c and 0.00 along c). That is summed over the 2 transitions within about 0.03 eV of the lowest. No transition at that point up to 3.0 eV higher has a mean Kane energy of 1 eV. But absorption is strong just above that gap, so the transition across the least direct gap doesn't describe the edge.", "The polarisations' onsets lie close together: their spread, from where one reaches 1 per μm to where all do, is 0.01 eV.", "Up to 9 eV, the mean ε₂, smoothed by 0.1 eV, has peaks of 14 at 2.3 eV, 11 at 3.0 eV and 7.1 at 5.6 eV.", "Light of 589 nm lies above the direct gap, so the index there is the real part of a complex one, which we haven't tested and which can change fast with the wavelength. The mean index doesn't rise from 656 nm to 486, where it is 4.16 and 3.14, so it has no Abbe number.", "Sunlight (AM1.5G) offers 23.5 mA/cm² above the band gap of 1.67 eV, of which a film 500 nm thick on a mirror, with no reflection at its front, absorbs 23.1. With only the radiative loss of a perfect absorber with that gap, a film's efficiency would be 29.0%. That is as uncertain as the absorption near the edge.", "The shift exceeds the gap that it corrects, so the strength of the absorption near the edge is uncertain. Where that absorption is strong, the index is uncertain too, even at long wavelengths. In a magnet one shift for all transitions is crude, and those within an ion's own shell, which colour many such crystals, are missing.", "The remaining notes are on the crystal's structure and ground state.", "Without a U, the gap in r²SCAN of a compound with moments on an open d shell can be several times too narrow.", "The ground state leaves out spin–orbit coupling, which is strong on Ru, and can change or remove the moments, and with them the order and any gap."]}, "run_times": {"this_property": ["HSE06 single point with band energies (20 atoms, 32 k-points, bands at 4 k-points, spin-polarised): 2.0 min on 16 vCPUs (AMD EPYC).", "r²SCAN single point with independent-particle optics (20 atoms, 196 k-points, 183 bands, k·p interpolation between the k-points, spin-polarised): 69 s on 16 vCPUs (AMD EPYC).", "r²SCAN single point with independent-particle optics (20 atoms, 196 k-points, 1 k-point for the optics, 46 empty bands, spin-polarised): 48 s on 16 vCPUs (AMD EPYC).", "Together these used 63 vCPU-minutes."]}}